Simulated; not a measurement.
{"series": "CH3OH* + Cl* → CH3O* + HCl* on Mo(110)", "what_changes": "the layer that covers the face", "about": "These values are gathered from the members' own records, and the series may have further members that aren't given here. A pair of members is compared in the methods that have both. The methods disagree on it if two put it in opposite orders, each by more than any stated margin, and it's otherwise too close to tell if one is within that margin. Signs are counted likewise. A percentage is null where the mean size is within the margin. Agreement between methods doesn't show that they're right.", "quantities": [{"quantity": "the top above the reactants, in eV", "methods_and_checks": ["Plane-wave PAW DFT. rev-vdW-DF2 made the structures and vibrations, from starts that learned potentials proposed, and r²SCAN+rVV10, optB88-vdW and RPBE are single points on those structures. optB88-vdW is close kin to rev-vdW-DF2, so their agreement shows little. RPBE has no dispersion, so it binds large fragments too weakly, to the slab and to each other. A star marks what is adsorbed. Energies are electronic, with no zero-point energy unless they say so. PET-MAD ran with D3 dispersion. A covered cell keeps its whole layer, and no barrier to getting through that is counted. Against 15 barriers of small molecules on Ru, Rh, Ir and NiAl, derived from measurements (three are those of functionals that match molecular beams, one of them RPBE), the mean absolute error was 0.41 eV (46% of the mean size) in rev-vdW-DF2, 0.50 (55%) in r²SCAN+rVV10, 0.35 (39%) in optB88-vdW and 0.16 (18%) in RPBE. On average rev-vdW-DF2 put the 7 from the gas 0.56 eV (77%) too low, the 5 splittings on the surface 0.29 eV (31%) too low and the 3 recombinations 0.28 eV (22%) too high. In rev-vdW-DF2, 29 differences between them of over 0.2 eV (0.87 on average) were 58% off, and 86% had the right sign. So rev-vdW-DF2 missed our pass mark (0.2 eV and 25%, with differences under 50% off and 85% right in sign). RPBE met it. Trends between faces are barely tested. No measured case had a halogen, a precursor or a large ligand, or was on Mo or a silicide. That check is of clean faces. Among spectators only two values were checked, water's binding among O on Ru and CO's barrier to burning among O on Rh (with 0.44 of a layer, against the measured 0.5), and the mean absolute error was 0.18 eV (20% of the mean size) in rev-vdW-DF2, 0.33 (37%) in r²SCAN+rVV10, 0.18 (21%) in optB88-vdW and 0.27 (30%) in RPBE. These are too few for a pass."], "members": [{"member": "Cl*, 6 in the cell, or 5.3 a nm²", "note": "Its own record lists doubts. ", "rev-vdW-DF2": 0.92, "r²SCAN+rVV10": 1.0, "optB88-vdW": 0.91, "RPBE": 0.98}, {"member": "Cl*, 10 in the cell, or 8.9 a nm²", "note": "Its own record lists doubts.", "rev-vdW-DF2": 0.67, "r²SCAN+rVV10": 0.69, "optB88-vdW": 0.63, "RPBE": 1.22}], "agreement": {"margin": 0.05, "all methods but RPBE": {"on_each_member's_sign": {"agree": 2, "disagree": 0}, "on_each_pair's_order": {"agree": 1, "disagree": 0}}, "all methods": {"on_each_member's_sign": {"agree": 2, "disagree": 0}, "on_each_pair's_order": {"agree": 0, "disagree": 1}}, "r²SCAN+rVV10 against rev-vdW-DF2": {"on_each_member's_sign": {"agree": 2, "disagree": 0}, "on_each_pair's_order": {"agree": 1, "disagree": 0}, "mean_difference": 0.05, "mean_absolute_difference_as_percent_of_the_mean_size": 6.3, "mean_absolute_difference_in_changes_between_members_as_percent_of_their_mean_size": 24.0}, "optB88-vdW against rev-vdW-DF2": {"on_each_member's_sign": {"agree": 2, "disagree": 0}, "on_each_pair's_order": {"agree": 1, "disagree": 0}, "mean_difference": -0.025, "mean_absolute_difference_as_percent_of_the_mean_size": 3.1, "mean_absolute_difference_in_changes_between_members_as_percent_of_their_mean_size": 12.0}, "RPBE against rev-vdW-DF2": {"on_each_member's_sign": {"agree": 2, "disagree": 0}, "on_each_pair's_order": {"agree": 0, "disagree": 1}, "mean_difference": 0.305, "mean_absolute_difference_as_percent_of_the_mean_size": 38.4, "mean_absolute_difference_in_changes_between_members_as_percent_of_their_mean_size": 196.0}}}]}